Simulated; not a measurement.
{"formula": "CePd2Ge2", "space_group": "I4/mmm", "property": "magnetic moments under pressure", "method": {"name": "r²SCAN, from cells of slightly less and more volume with the shape and atoms relaxed, at 0 K", "program": "dft", "known_error": "In our tests of r²SCAN on three strongly magnetic metals, the net moment's fall with pressure was within 12% of the measured one in two of them, but three times too small in YFe₂, and in 29 crystals whose d ln m/d ln V was 1 or more, another meta-GGA found no magnetic order in half, and typically differed by a factor of two in the rest."}, "notes": ["The remaining notes are on the crystal's structure and ground state.", "r²SCAN leaves the 4f electron of trivalent Ce at the Fermi level, which can make an insulator a metal. A partly filled 4f shell has several states in r²SCAN, and a calculation can end in one that is up to 0.1 eV per atom above the lowest.", "r²SCAN can give a metal moments that are too large, or that the real one lacks, and can choose the wrong order."], "caution": "Some of these results are doubtful; see the notes after them.", "structure": {"cell": {"a": 4.348, "c": 10.078}, "sites": [["Ce", "2a", 0, 0, 0], ["Pd", "4d", 0, 0.5, 0.25], ["Ge", "4e", 0, 0, 0.3775]], "relaxed_in": "r²SCAN", "starting_structure": "a calculated one from the Materials Project"}, "values": {"log_moment_slope_with_log_volume": null, "hydrostatic_bulk_modulus_GPa": null}, "ground_state": {"method": "r²SCAN", "program": "dft", "energy_above_hull_meV_per_atom": 0, "magnetic_order": "antiferromagnetic"}, "notes_on_the_results": {"notes": ["Under pressure the energy jumps in a strained cell, as it does where the electrons end in another state, so no slope is given.", "Its elastic constants didn't settle whether the structure is mechanically stable, and these results are for it with its symmetry kept.", "The remaining notes are on the crystal's structure and ground state.", "Learned potentials relaxed some other structures of this formula and put them higher, and DFT didn't calculate them, so one may still be lower."]}, "run_times": {"this_property": ["r²SCAN relaxation in a fixed cell, 9 runs (10 atoms, 480 k-points, spin-polarised): from 57 s (1 step) to 5.1 min (3 steps) on 16 vCPUs (AMD EPYC), summing to 20 min."]}}